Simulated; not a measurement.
{"formula": "Ba3PtAu", "space_group": "C2/m", "property": "Mössbauer parameters", "of": {"nucleus": "197Au"}, "method": {"name": "r²SCAN", "program": "dft", "known_error": "Those of linear gold(I) were 11 to 38% too small, and those of square-planar gold(III) up to 1.9 mm/s off, most of all where the measured one is near zero."}, "notes": ["Spin–orbit coupling is left out, which can move the gradients at and beside Pt and Au. In our tests it moved some heavy elements' by next to nothing, and Bi's in Bi₂Se₃ by over half.", "The line was fitted to shifts from −1.47 to +2.45 mm/s, so one outside that range may be further off."], "caution": "The crystal's structure or ground state is in some doubt; see the notes after the results.", "values": {"sites": {"Au": {"isomer_shift_mm_per_s": null, "quadrupole_splitting_mm_per_s": -0.63, "Vzz_1e21_V_per_m2": -5.91, "asymmetry": 0.02, "Vzz_axis": "at 86° to its shortest bond (to Ba)"}}}, "structure": {"cell": {"a": 16.782, "b": 5.434, "c": 9.456, "beta": 124.38}, "sites": [["Ba", "4i", 0.0848, 0, 0.4273], ["Ba", "4i", 0.2468, 0, 0.2307], ["Ba", "4i", 0.4144, 0, 0.0904], ["Pt", "4i", 0.1546, 0, 0.8188], ["Au", "4i", 0.3396, 0, 0.6712]], "relaxed_in": "r²SCAN", "starting_structure": "a calculated one from the Alexandria database"}, "ground_state": {"method": "r²SCAN", "program": "dft", "energy_above_hull_meV_per_atom": 44, "magnetic_order": "none"}, "notes_on_the_results": {"notes": ["The parameters are for atoms at rest. Velocities are for the γ ray of 77.3 keV. The splitting has the sign of eQVzz, for the ground level's tabulated quadrupole moment Q of +547 mb (Stone, IAEA, INDC(NDS)-0833, 2021).", "At Au the isomer shift comes out as +7.63 mm/s.", "By Löwdin's projections in the DFT code, Au's d orbitals hold 9.71 electrons, and dxy + dx²−y² − (dxz + dyz)/2 − dz² is 0.00, with z along the axis of Vzz. These counts move charge from anions to cations, so they compare only between sites with like neighbours, and to about 0.03 electron. A positive imbalance makes Vzz more positive, but uneven p orbitals, which aren't counted, often outweigh it.", "The isomer shift is against a source in Pt, from the density at the nucleus by a straight line that is fitted to the measured shifts of 12 sites. It misses those by nearly a fifth of their range, so the shift isn't given as a value.", "The remaining notes are on the crystal's structure and ground state.", "The crystal's relaxation moved far from the starting structure."]}, "run_times": {"this_property": ["r²SCAN single point with electric field gradients (10 atoms, 1,152 k-points): 61 s on 16 vCPUs (Intel Xeon).", "r²SCAN single point with electric field gradients on a coarser k-mesh as a check (10 atoms, 540 k-points): 3.0 min on 4 vCPUs (Intel Xeon).", "r²SCAN single point (10 atoms, 288 k-points): 23 s on 16 vCPUs (Intel Xeon).", "Together these used 35 vCPU-minutes."]}}